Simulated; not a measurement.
{"formula": "CaPbMgCl6", "space_group": "P-31c", "property": "effective masses", "method": {"name": "r²SCAN+rVV10 without spin–orbit coupling or phonons, as the bare bands' conductivity masses, averaged over each edge's carriers at 300 K", "program": "The DFT code and BoltzTraP2 26.3.1", "known_error": "Without spin–orbit coupling, masses in compounds of Tl, Pb, Bi, Po or At can be far off, and in our tests on two lead chalcogenides were about four times the measured ones or more."}, "notes": ["A carrier's mass is the harmonic mean over directions.", "The distance to the next band is the least at one k-point, among the states within 0.1 eV of the edge.", "Spin–orbit coupling on its heavy atoms can change the masses markedly.", "Coordinates of k are in the reciprocal axes of the conventional cell.", "The remaining notes are on the crystal's structure and ground state.", "Without spin–orbit coupling, the gap in r²SCAN+rVV10 of a halide of Tl or Pb is typically about 10% too narrow.", "With spin–orbit coupling a gap in r²SCAN+rVV10 is usually too narrow, so it needn't be nearer the real one than the gap without."], "caution": "Some of these results are doubtful; see the notes after them.", "structure": {"cell": {"a": 6.75, "c": 12.163}, "sites": [["Ca", "2c", "1/3", "2/3", 0.25], ["Pb", "2b", 0, 0, 0], ["Mg", "2d", "2/3", "1/3", 0.25], ["Cl", "12i", 0.0237, 0.3693, 0.6313]], "relaxed_in": "r²SCAN+rVV10", "starting_structure": "a calculated one from the Alexandria database"}, "values": {"electron_mass_mₑ": 1.2, "electron_masses_by_direction_mₑ": {"in the ab plane": 1.2, "along c": 1.3}, "electron_density_of_states_mass_mₑ": 2.2, "effective_density_of_conduction_states_at_300_K_per_cm3": 8.4e+19, "conduction_bottom_at": "Γ", "distance_to_the_next_conduction_band_eV": 0.0, "hole_mass_mₑ": 0.94, "hole_masses_by_direction_mₑ": {"in the ab plane": 1.0, "along c": 0.81}, "hole_density_of_states_mass_mₑ": 0.89, "effective_density_of_valence_states_at_300_K_per_cm3": 2.1e+19, "valence_top_at": "Γ", "distance_to_the_next_valence_band_eV": 0.42}, "ground_state": {"method": "r²SCAN+rVV10", "program": "dft", "energy_above_hull_meV_per_atom": 34, "magnetic_order": "none"}, "notes_on_the_results": {"notes": ["With spin–orbit coupling the conduction bottom is at a point near k = (0.33, 0.33, 0.42), so the electrons' masses may differ from these."]}, "run_times": {"this_property": ["r²SCAN+rVV10 single point with band energies, 5 runs (18 atoms, 32 k-points): from 14 s (bands at 24 k-points) to 31 s (bands at 320 k-points) on 16 vCPUs (Intel Xeon), summing to 1.9 min.", "BoltzTraP2, band interpolation and Boltzmann transport (18 atoms, 7 bands, 346 irreducible k-points): 4 s on 4 vCPUs (Intel Xeon).", "Together these used 30 vCPU-minutes."]}}